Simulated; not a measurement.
{"property": "capture of carriers at a defect's level", "host": "α-Al₂O₃", "formula": "Al2O3", "space_group": "R-3c", "defect": "N on a site of O next to Zn on a site of Al", "symbol": "N_O–Zn_Al", "level": "(-1/-2)", "method": "Every value is calculated by DFT, and not measured, in our plane-wave PAW DFT code. Each is under its method's name: the screened hybrid HSE06; DD-r²SCAN, which is r²SCAN with a share of 1/ε∞ = 0.322 of unscreened exact exchange; the middle-range hybrid HISS; or plain r²SCAN, whose gap is too narrow. The cell has 190 sites, on r²SCAN's lattice, with one mean-value k-point and smooth cutoffs centred on 510 eV (HSE06 and HISS) and 540 eV (DD-r²SCAN and r²SCAN). Each charge's start came from a search of many sites, shapes and spins in r²SCAN and HSE06, on an earlier build. HSE06 relaxed those starts. To find two states that a downhill path joins, one charge's structure is then given the other charge and relaxed. Each method relaxed both states at those spins, and followed each along the line through the minima, with closed shells kept unpolarised. Lower electronic states were searched for at both minima's structures, and not at the other points. The points take a looser SCF tolerance than the default, which moved a test's energy by under 0.2 meV. Where the carrier leaves its orbital on the defect, the difference of the two curves is extended as a straight line. Levels have Kumagai and Oba's correction (Phys. Rev. B 89, 195205), and count from that method's own band edges. The ions beyond the cell are added, as a second vibration that a point charge displaces, to the relaxation energies, Huang–Rhys factors, light, barriers and cross-sections. Cross-sections follow Alkauskas, Yan and Van de Walle (Phys. Rev. B 90, 075202), on each method's anharmonic curves. All take HSE06's electron–phonon coupling with the bands within 26 meV of the edge, uncorrected for the cell's charge, and a point charge's Sommerfeld factor at HSE06's harmonic mean mass. That analysis is by our own code. There is no spin–orbit coupling, dispersion term, vibrational entropy or narrowing of the gap by vibrations.", "lab_check": {"result": "This kind missed most of the marks that were set before it was compared with measurements. Only its levels passed. The figures are HSE06's, mostly for Si, Ge and GaN, and no gate oxide or silicon nitride was checked.", "levels": "Passed in HSE06 and DD-r²SCAN, and missed in the other two. 55 of 57 were found, and missed by 0.13 eV on average (10% of the gap), and by up to 0.67. DD-r²SCAN's missed by 0.13, HISS's by 0.18 and r²SCAN's by 0.28. Differences within a host missed by 0.14 eV, which is 90% of their mean size, though those over 0.2 eV had the right sign in 93% of pairs. The only three in oxides (Ga₂O₃ and ZnO) were all about 0.4 eV too shallow (34 to 71% of their depth). HSE06's gaps of GaN and AlN are 8% too narrow, and the other hybrids' 5 to 16% too wide. Oxides' gaps may be further off.", "relaxation_energies": "Missed. 20 were too large by 0.17 eV on average (53% of the measured mean), as an offset and not a factor, and the other hybrids' were larger still. In GaN about 0.07 eV of that comes from how the measured ones are defined. Changes within a host were good to 28%, and those over 0.1 eV had the right sign in 96% of pairs. Ten phonon energies were 37% too low, largely as they leave out the ions beyond the cell.", "light": "Missed. All 16 energies were too low, by 0.45 eV on average (17%; DD-r²SCAN's missed by 12% and HISS's by 11%) and by up to 1.3 in ZnO, though changes over 0.2 eV within a host all had the right sign. Ten widths in GaN were within 11% on average, but their order was unreliable.", "cross_sections": "Missed badly. 30 of 44 got a value. The 16 that release under three times their relaxation energy were off by a median factor of 10, and by up to 10⁵. The other 14 were off by a median factor of about 6,000, and by up to 10¹⁰ or more, nearly all too low, as were all 7 at attractive centres.", "barriers": "Missed. The cross-sections' own had a value for only 11, which missed by 0.02 eV on average, or as much as their size. Of the 16 classical barriers on the curves, 8 were under 0.1 eV, and the rest were 0.12 to 2.3 eV. So a high barrier or a small cross-section here doesn't show that the real capture is slow."}, "known_error": "A random sample, of 69 levels of 25 defects, was repeated in HSE06 in a cell about twice as large, at one k-point. In gaps over 2 eV the levels moved by 0.3% of the gap on average, the relaxation energies by 1.5% of their mean and the barriers by 5% of theirs. In narrower gaps those were 1.3%, 7% and 27%, the last mostly in a few cases. Cross-sections typically moved under twofold, but at worst by over 10⁵ (in Ge). By the later, fuller set of those repeats, about one in nine distances between the minima, and one in seven Huang–Rhys factors, moved by 10% or more. Searching 26 crossings in all coordinates changed their barriers by about 20% of their mean, and lowered 5 by over 0.1 eV. In a small cell, VASP's HSE06 repeated 172 sums of the two relaxation energies to 0.3% of their mean in the wider gaps, and to 0.5% in the narrower. In one more it ended in another electronic state, and was 55% higher. A barrier that rests on an extended curve is rough. Searching 61 defects again, with three times the random moves, found a lower state at 7 of their 183 stable charges (4%).", "definitions": "Q is the mass-weighted distance along the straight line from the higher charge's minimum (x = 0) to the lower's (x = 1). A charge's relaxation energy is its energy at the other's structure above its own minimum. Its phonon energy is from the cell's curvature along Q about that minimum, and its Huang–Rhys factor counts the phonons in its relaxation. A barrier on the curves is the least classical energy at which the two states meet, with the carrier at its band's edge. Tunnelling or a crossing off the line can make a real activation energy far lower, and a repulsive centre's field adds to it. Marcus's is (released − λ)²/4λ, for the mean relaxation energy λ, where the two are within twofold. A capture is inverted if it releases more than the final charge's relaxation energy. Light's energies are vertical ones, between the level and that band's edge. They're given where they lie in the gap and both charges keep the carrier on the defect, and don't show that it glows. A width is at half height, for a Gaussian. It takes one vibration along the line for all those in the cell, and so is narrower than they would give wherever soft and stiff ones both take part. A cross-section is for direct capture by many phonons alone, into one final structure, and is the coefficient over √(3kT/m), with the density-of-states mass. It leaves out capture through excited or hydrogen-like states, other vibrations, Auger capture and light, so a real one can be far larger. The carrier is taken to be in its band, though many oxides trap holes by themselves. A host's atom between the sites, with an empty site beside it, has sometimes just swung aside by about 1 Å, with its bonds whole. A small v is a vacancy.", "notes_with_values_in_HSE06_unless_they_name_another_method": ["Some of these results are doubtful; see the notes after them."], "band_gap_eV": {"HSE06": 8.11, "DD-r²SCAN": 10.15, "HISS": 9.45, "r²SCAN": 7.15}, "level_above_valence_band_eV": {"HSE06": 3.57, "DD-r²SCAN": 4.75, "HISS": 4.23, "r²SCAN": 2.91}, "distance_between_the_minima_u½Å": {"HSE06": 1.78, "DD-r²SCAN": 1.83, "HISS": 1.88, "r²SCAN": 1.71}, "longest_move_of_an_atom_Å": {"HSE06": 0.16, "DD-r²SCAN": 0.16, "HISS": 0.17, "r²SCAN": 0.16}, "part_of_each_relaxation_energy_from_ions_beyond_the_cell_eV": 0.39, "states": [{"charge": -1, "net_spin_μB": 1, "structure_in_HSE06": "One Zn lies on a 6-fold site of Al, with 1 N at 1.94 Å and 5 O at 1.95 to 2.19 Å. One N lies on a 4-fold site of O, with 3 Al at 1.86 to 1.97 Å and 1 Zn at 1.94 Å. Those two atoms are 1.94 Å apart.", "relaxation_energy_eV": {"HSE06": 1.28, "DD-r²SCAN": 1.41, "HISS": 1.42, "r²SCAN": 1.16}, "phonon_energy_meV": {"HSE06": 49, "DD-r²SCAN": 51, "HISS": 50, "r²SCAN": 48}, "Huang_Rhys_factor": {"HSE06": 22.0, "DD-r²SCAN": 24.0, "HISS": 24.0, "r²SCAN": 20.0}}, {"charge": -2, "net_spin_μB": 0, "structure_in_HSE06": "One Zn lies on a 6-fold site of Al, with 1 N at 1.86 Å and 5 O at 1.95 to 2.30 Å. Those two atoms are 1.86 Å apart.", "relaxation_energy_eV": {"HSE06": 1.34, "DD-r²SCAN": 1.45, "HISS": 1.46, "r²SCAN": 1.24}, "phonon_energy_meV": {"HSE06": 50, "DD-r²SCAN": 52, "HISS": 51, "r²SCAN": 49}, "Huang_Rhys_factor": {"HSE06": 22.0, "DD-r²SCAN": 24.0, "HISS": 25.0, "r²SCAN": 21.0}}], "electron_capture": {"reaction": "N_O–Zn_Al(-1) + e⁻ → N_O–Zn_Al(-2)", "centre": "repulsive", "energy_released_eV": {"HSE06": 4.55, "DD-r²SCAN": 5.4, "HISS": 5.21, "r²SCAN": 4.24}, "barrier_on_the_curves_eV": {"DD-r²SCAN": "over 2.5"}, "Marcus's_barrier_eV": {"HSE06": 2.0, "DD-r²SCAN": "over 2.5", "HISS": 2.47, "r²SCAN": 1.94}, "emitted_light_eV": {"HSE06": 3.21, "DD-r²SCAN": 3.95, "HISS": 3.75, "r²SCAN": 3.0}, "its_width_at_0_K_eV": {"HSE06": 0.71, "DD-r²SCAN": 0.73, "HISS": 0.73, "r²SCAN": 0.69}, "absorbed_light_that_frees_the_carrier_eV": {"HSE06": 5.82, "DD-r²SCAN": 6.82, "HISS": 6.63, "r²SCAN": 5.4}, "doubts_on_the_cross_section": "In HSE06 the capture releases over three times its relaxation energy, where one vibration gives far too little, and other routes usually take over.", "direct_multiphonon_cross_section_at_300_K_cm²": {"HSE06": "under 1e-24", "DD-r²SCAN": "under 1e-24", "HISS": "under 1e-24", "r²SCAN": "under 1e-24"}, "in_HSE06": {"coupling_eV_per_u½Å": 0.0076, "coupling_taken_at": "N_O–Zn_Al(-2)", "Sommerfeld_factor_at_300_K": 0.011}}, "hole_capture": {"reaction": "N_O–Zn_Al(-2) + h⁺ → N_O–Zn_Al(-1)", "centre": "attractive", "energy_released_eV": {"HSE06": 3.57, "DD-r²SCAN": 4.75, "HISS": 4.23, "r²SCAN": 2.91}, "barrier_rests_on_an_extended_curve_in": "HSE06, DD-r²SCAN and HISS", "Marcus's_barrier_eV": {"HSE06": 0.97, "DD-r²SCAN": 1.91, "HISS": 1.35, "r²SCAN": 0.61}, "emitted_light_eV": {"HSE06": 2.29, "DD-r²SCAN": 3.33, "HISS": 2.81, "r²SCAN": 1.75}, "its_width_at_0_K_eV": {"HSE06": 0.68, "DD-r²SCAN": 0.71, "HISS": 0.71, "r²SCAN": 0.64}, "absorbed_light_that_frees_the_carrier_eV": {"HSE06": 4.91, "DD-r²SCAN": 6.2, "HISS": 5.69, "r²SCAN": 4.15}, "doubts_on_the_cross_section": "With the coupling at N_O–Zn_Al(-2) instead, HSE06 gives 1.3e-23 cm². An attractive centre often captures much faster through its hydrogen-like states.", "direct_multiphonon_cross_section_at_300_K_cm²": {"HSE06": 4.6e-21, "DD-r²SCAN": "under 1e-24", "HISS": 1.4e-23, "r²SCAN": 1.8e-18}, "in_HSE06": {"coupling_eV_per_u½Å": 0.046, "coupling_taken_at": "N_O–Zn_Al(-1)", "Sommerfeld_factor_at_300_K": 31.0, "coefficient_at_300_K_cm³_per_s": 3.7e-14, "cross_section_cm²": {"150 K": 2.8e-21, "450 K": 1.7e-20}, "its_activation_energy_near_300_K_eV": 0.06}}, "agreement_between_methods": {"the_level_lies": {"in the gap's lower half": "HSE06, DD-r²SCAN, HISS and r²SCAN"}, "the_lower_barrier_on_the_curves_is": {"the hole's": "HSE06, DD-r²SCAN, HISS and r²SCAN"}, "the_electron's_capture_is": {"inverted": "HSE06, DD-r²SCAN, HISS and r²SCAN"}, "the_hole's_capture_is": {"inverted": "HSE06, DD-r²SCAN, HISS and r²SCAN"}, "range_of_λ_among_the_hybrids_as_percent_of_its_mean": 10}, "atoms_in_HSE06": {"orbital_that_takes_the_carrier": "By Löwdin's projections at x = 0.5 and one k-point, which can make like atoms differ, it has 69% on N1 (mostly p) and 6% on Zn1 (mostly d), and 0% on the half of the atoms that is furthest from the defect.", "bonds_and_near_distances_that_change_most_Å_from_-1_to_-2": ["O3–Zn1 2.151 → 2.282", "O4–Zn1 2.155 → 2.283", "Al3–N1 1.973 → 1.854", "O5–Zn1 2.188 → 2.296", "Al1–O6 1.922 → 2.011", "Zn1–N1 1.940 → 1.860"], "columns": "atom | place at x = 0, in Å from the defect's middle | move to x = 1, in Å | moments at x = 0 and 1, in μB | Bader charges likewise", "nearest_atoms": ["Zn1 | 0.39 -0.80 -0.38 | 0.00 0.04 0.16 | 0.07 0.00 | 1.36 1.29", "N1 | -0.39 0.80 0.38 | 0.02 0.03 -0.03 | 0.66 0.00 | -1.64 -2.23", "Al1 | -2.02 0.55 1.23 | 0.07 0.03 -0.09 | 0.03 0.00 | 2.57 2.56", "O1 | -0.61 -2.29 0.38 | 0.00 -0.03 0.00 | 0.01 0.00 | -1.64 -1.65", "O2 | 2.19 -0.92 0.37 | 0.05 -0.02 0.01 | 0.02 0.00 | -1.64 -1.65", "Al3 | 0.48 1.91 -1.00 | -0.07 -0.05 0.03 | 0.03 0.00 | 2.58 2.57", "O6 | -3.44 0.58 2.52 | 0.01 0.00 -0.02 | 0.00 0.00 | -1.73 -1.73"]}, "curves_in_HSE06": {"columns": "x | Q in u½Å | the cell's energy in eV above its own minimum, of N_O–Zn_Al(-1) | of N_O–Zn_Al(-2). Brackets mark a point that the curve leaves out, as one charge's electrons are changing their state there or before it, and a dash one that wasn't obtained.", "points": ["-1.24 | -2.21 | 1.402 | 4.636", "-0.81 | -1.45 | 0.602 | 3.063", "-0.40 | -0.70 | 0.142 | 1.827", "0.00 | 0.00 | 0.000 | 0.945", "0.25 | 0.45 | 0.056 | 0.534", "0.50 | 0.89 | 0.223 | 0.239", "0.75 | 1.34 | 0.500 | 0.060", "1.00 | 1.78 | 0.883 | 0.000", "1.38 | 2.47 | 1.664 | 0.142", "2.19 | 3.91 | (3.958) | 1.406", "2.61 | 4.66 | – | 2.606"]}, "host_crystal": {"primitive_cell_Å": ["-4.7596 0.0000 0.0000", "2.3798 -4.1219 0.0000", "-2.3798 1.3740 4.3321"], "supercell_matrix": [[-2, -3, -1], [0, 2, -1], [3, 0, -1]], "nearest_image_Å": 12.7, "means_over_directions_in_r²SCAN": {"optical_permittivity": 3.1, "static_permittivity": 10.1, "mean_longitudinal_optical_phonon_meV": 108}, "masses_of_one_band_and_valley_in_HSE06": {"electron": {"density_of_states": 0.38, "harmonic_mean": 0.38}, "hole": {"density_of_states": 2.1, "harmonic_mean": 0.9}}}, "notes_on_the_results": {"notes_with_values_in_HSE06_unless_they_name_another_method": ["This N_O–Zn_Al(-1) lies 0.19 eV above the lowest that was found at that charge, and so is metastable. The level between the two charges' lowest states is at 3.76 eV from the valence band's edge.", "In the search for starts this pair at -2 lay above its separated parts at every Fermi level, so there it isn't bound, and would last only while they can't move."]}, "run_times": ["HSE06 relaxation and search for lower electronic states in our DFT code, 4 runs (190 atoms): 19 to 26 s each on one H100.", "HSE06 in our DFT code: both charges' relaxations, the points of both curves, and the searches for lower electronic states (190 atoms): 159 s on one H100.", "HSE06 relaxation of the perfect supercell, and band edges in the primitive cell, in our DFT code (190 atoms): 22 s on one H200.", "HSE06 electron–phonon couplings with the band edges in our DFT code (190 atoms): 104 s on one H100.", "DD-r²SCAN in our DFT code: both charges' relaxations, the points of both curves, and the searches for lower electronic states (190 atoms): 215 s on one H100.", "DD-r²SCAN relaxation of the perfect supercell, and band edges in the primitive cell, in our DFT code (190 atoms): 14 s on one H200.", "HISS in our DFT code: both charges' relaxations, the points of both curves, and the searches for lower electronic states (190 atoms): 213 s on one H100.", "HISS relaxation of the perfect supercell, and band edges in the primitive cell, in our DFT code (190 atoms): 28 s on one H200.", "r²SCAN in our DFT code: both charges' relaxations, the points of both curves, and the searches for lower electronic states (190 atoms): 1,502 s on 32 vCPUs (Intel Xeon Platinum 8259CL).", "r²SCAN relaxation of the perfect supercell, and band edges in the primitive cell, in our DFT code (190 atoms): 12 s on 32 vCPUs (AMD EPYC)."]}